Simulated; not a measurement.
{"step": "cyclo[C(CH3)CH2CH2CHCH]* → MeCpH* + H*", "abbreviations": {"MeCpH": "1-methylcyclopentadiene, C6H8"}, "face": "PtSi(011)", "about": "Part of a network of reactions for the thermal atomic layer deposition of PtSi on itself. The slab was cut from the crystal at rev-vdW-DF2's lattice (a = 5.657, b = 3.626, c = 5.967 Å), and is 8.2 Å thick, with its lowest 50% of atoms held and Si outermost. In rev-vdW-DF2 it had the lowest surface energy of 37 endings of 9 low-index faces that aren't polar, each in its smallest cell, at chemical potentials midway between those of the film's equilibria with its two neighbouring solids. In rev-vdW-DF2's tests of this slab with Cl, CO and an adatom, a finer k-mesh than the energies' moved an energy of adsorption by up to 0.02 eV (1.4%), and more held layers by 0.11 eV (9.7%), where the percentages are of those energies' mean size.", "method": "Plane-wave PAW DFT in our DFT code. rev-vdW-DF2 made the structures and vibrations, from starts that learned potentials proposed, and r²SCAN+rVV10, optB88-vdW and RPBE are single points on those structures. optB88-vdW is close kin to rev-vdW-DF2, so their agreement shows little, and RPBE has no dispersion, so it binds large fragments too weakly. A star marks what is adsorbed. Each fragment is alone in its cell on a clean face, where a film that grows is crowded and rough. Energies are electronic, with no zero-point energy unless they say so. The slab is Pt48Si48, with its lowest 48 atoms held, in a cell of 1.58 nm² by 25 Å, with a dipole correction. Its k-mesh is 2×2 shifted for structures and 2×2 shifted for energies, which are extrapolated from a Gaussian smearing of 0.2 eV. Each energy had a search for lower electronic states. rev-vdW-DF2's also tested for a magnet, and the other methods have spin only where it found one. Wavenumbers are with the slab held still, so by the reduced mass the stretch of a bond to one of its atoms is too low, by up to about half where that atom is much the lighter. Reactants and products are each at their lowest found, and apart, from runs that aren't among those timed here. Atoms count as bonded within 1.22 times the sum of their covalent radii plus 0.1 Å, and hollows of different stacking aren't told apart.", "search": "The learned potential PET-MAD began 18 scans and 40 guesses with the bonds half made, and refined the lowest, which it also tried at 24 other places. Another learned potential climbed from 32 copies of the lowest tops. DFT tried 3 of the lowest paths, and a lower one may exist. Moves between sites and conformers are taken to be faster than the step. One calculator jumped between all these structures, which is the likely cause of any warning on its trajectory's energy.", "known_errors": ["Against 15 barriers of small molecules on Ru, Rh, Ir and NiAl, derived from measurements (three are those of functionals that match molecular beams, one of them RPBE), the mean absolute error was 0.41 eV (46% of the mean size) in rev-vdW-DF2, 0.50 (55%) in r²SCAN+rVV10, 0.35 (39%) in optB88-vdW and 0.16 (18%) in RPBE. On average rev-vdW-DF2 put the 7 from the gas 0.56 eV (77%) too low, the 5 splittings on the surface 0.29 eV (31%) too low and the 3 recombinations 0.28 eV (22%) too high. In rev-vdW-DF2, 29 differences between them of over 0.2 eV (0.87 on average) were 58% off, and 86% had the right sign. So rev-vdW-DF2 missed our pass mark (0.2 eV and 25%, with differences under 50% off and 85% right in sign). RPBE met it. Trends between faces are barely tested. No measured case had a halogen, a precursor or a large ligand, or was on Mo or a silicide.", "A random 162 steps were searched again on PET-MAD alone, about three times as hard and from another seed. In rev-vdW-DF2 its top was over 0.1 eV lower (about 14% of a typical barrier) in 24, and that much higher in 11. Only 10 of the lower ones were converged saddles that lead to the products, and those were at most 0.5 eV lower.", "As a test of the program alone, VASP made r²SCAN+rVV10 single points on the same structures for 1099 steps of smaller fragments without spin. Its barriers differed from our DFT code's by a mean 0.004 eV (0.6% of their mean size), and by at most 0.03."], "outcome": "The top is a saddle that was converged on DFT's forces, with a negative curvature along its mode. DFT relaxations from its two sides gave the structures before and after it. Those could stop at 0.05 eV/Å, so either may be a shelf and no true minimum.", "top_above_the_reactants_eV": {"rev-vdW-DF2": 1.0, "r²SCAN+rVV10": 1.08, "optB88-vdW": 0.92, "RPBE": 0.99, "range": "0.16 eV, 16% of their mean size (0.16 eV without RPBE)"}, "reaction_energy_eV": {"rev-vdW-DF2": -0.35, "r²SCAN+rVV10": -0.48, "optB88-vdW": -0.42, "RPBE": -0.37, "range": "0.13 eV, 32% of their mean size (0.13 eV without RPBE)", "signs": "agree"}, "rates": {"about": "By transition-state theory, at kT/h over the highest in free energy of the top and the two sides, with no tunnelling, diffusion or count of equivalent paths. Where two fragments meet, a constant is per site, and is to be multiplied by both coverages. The adsorbate's atoms vibrate harmonically on a rigid slab, with imaginary modes and those under 50 cm⁻¹ raised to that, which understates the entropy of what is loosely bound.", "°C": [200, 300, 400], "forward": {"rev-vdW-DF2_zero_point_change_to_the_top_eV": -0.17, "rev-vdW-DF2_prefactor_over_the_top_at_300_°C_per_s": "3.6e+13", "log10_rate_constant_per_s": {"rev-vdW-DF2": [4.6, 6.3, 7.4], "r²SCAN+rVV10": [3.8, 5.6, 6.8], "optB88-vdW": [5.4, 6.9, 8.0], "RPBE": [4.7, 6.3, 7.5], "range": [1.6, 1.3, 1.2], "range_without_RPBE": [1.6, 1.3, 1.2]}}, "backward": {"rev-vdW-DF2_zero_point_change_to_the_top_eV": -0.07, "rev-vdW-DF2_prefactor_over_the_top_at_300_°C_per_s": "1.7e+13", "log10_rate_constant_per_s": {"rev-vdW-DF2": [-0.5, 2.0, 3.7], "r²SCAN+rVV10": [-2.7, 0.1, 2.1], "optB88-vdW": [-0.4, 2.0, 3.7], "RPBE": [-0.6, 1.9, 3.6], "range": [2.3, 1.9, 1.6], "range_without_RPBE": [2.3, 1.9, 1.6]}}}, "in_rev-vdW-DF2": {"apart": {"cyclo[C(CH3)CH2CH2CHCH]*": "C to 1 Si (×2); C to 1 Pt", "MeCpH*": "C to 1 Si (×2)", "H*": "H to 1 Si"}, "along_the_path": {"before": {"eV_against_the_top_on_the_structures_mesh": -0.54, "parting_C10–H12_Å": 1.11, "bonded": "C to 1 Si"}, "top": {"eV_against_the_top_on_the_structures_mesh": 0.0, "parting_C10–H12_Å": 1.68, "bonded": "C to 1 Si; H to 1 Si"}, "after": {"eV_against_the_top_on_the_structures_mesh": -0.25, "parting_C10–H12_Å": 2.55, "bonded": "C to 1 Si; C to 1 Pt; H to 1 Si"}}, "at_the_top": {"bonds_to_the_slab_Å": {"C5–Si(s)": [1.93], "H12–Si(s)": [1.59]}, "own_bonds_Å": {"C1–C5": 1.53, "C5–C6": 1.5, "C6–C8": 1.39, "C8–C10": 1.4, "C5–C13": 1.56, "C10–C13": 1.51}, "bader_charge_e": -0.83, "bader_charges_e": {"C1": 0.02, "C5": -0.57, "C6": -0.07, "C8": -0.01, "C10": -0.04, "C13": 0.02}, "work_function_eV": {"clean": 5.07, "with_it": 4.4}, "largest_move_of_a_slab_atom_Å": 0.12, "wavenumbers_cm-1": "599i 58 87 109 183 216 229 258 297 356 480 548 691 749 777 795 799 829 888 907 924 964 1042 1050 1056 1094 1136 1169 1246 1288 1351 1359 1399 1421 1434 1434 1530 2899 2918 2928 2983 3003 3088 3095 3113", "structure_Å": "C1 0.00 0.00 2.55; H2 -0.32 1.05 2.56; H3 0.10 -0.34 3.59; H4 0.99 -0.04 2.07; C5 -1.01 -0.87 1.80; C6 -0.60 -2.32 1.75; H7 0.41 -2.62 1.46; C8 -1.52 -3.14 2.38; H9 -1.41 -4.22 2.50; C10 -2.66 -2.41 2.74; H11 -3.42 -2.77 3.44; H12 -3.68 -2.82 1.47; C13 -2.41 -0.94 2.50; H14 -2.38 -0.39 3.46; H15 -3.22 -0.47 1.91; Si(s) -1.22 -0.39 -0.05; Si(s) -3.73 -2.98 -0.12"}}, "run_times": ["a search for a fragment's poses with the learned potential PET-MAD (111 atoms): 1,244 s on 16 vCPUs (Intel Xeon).", "a search for a step's saddles with the learned potential PET-MAD (111 atoms): 1,615 s on 16 vCPUs (AMD EPYC).", "rev-vdW-DF2 search for a saddle and its ends in our DFT code, with the learned potential PET-MAD choosing the steps, 2 runs (111 atoms): 644 to 820 s each on 16 vCPUs (AMD EPYC, Intel Xeon).", "rev-vdW-DF2 relaxation of a slab in our DFT code (96 atoms): 43 s on 16 vCPUs (AMD EPYC).", "rev-vdW-DF2 single point on a slab in our DFT code, with a search for lower electronic states, 3 runs (96 to 111 atoms): 25 to 810 s each on 16 vCPUs (AMD EPYC, Intel Xeon).", "r²SCAN+rVV10 single point on a slab in our DFT code, with a search for lower electronic states, 2 runs (96 to 111 atoms): 137 to 155 s each on 16 vCPUs (AMD EPYC).", "optB88-vdW single point on a slab in our DFT code, with a search for lower electronic states, 2 runs (96 to 111 atoms): 42 to 58 s each on 16 vCPUs (AMD EPYC).", "RPBE single point on a slab in our DFT code, with a search for lower electronic states, 2 runs (96 to 111 atoms): 25 to 36 s each on 16 vCPUs (AMD EPYC).", "searches for saddles and their ends with a learned potential, and not DFT (111 atoms): 22 s on one shared H100.", "rev-vdW-DF2 force constants of an adsorbate by finite differences in our DFT code, 3 runs (111 atoms): 639 to 1,543 s each on 16 vCPUs (AMD EPYC, Intel Xeon)."]}